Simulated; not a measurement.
{"formula": "Ag2TeSeS2", "space_group": "Cc", "property": "dielectric response", "method": {"name": "r²SCAN perturbation theory for the field, and r²SCAN+rVV10 finite displacements for the vibrations, at 0 K", "program": "dft", "known_error": "In our tests against measurements, in r²SCAN, electronic permittivities over 5, in transition metals' compounds, were typically 16% too high (12 crystals), and static ones under 20 in those compounds were 13% off (10, mostly measured at room temperature)."}, "notes": ["In our tests on crystals that have gaps under 1.5 eV and no Pb or Bi, the electronic permittivity was up to 40% off.", "The indices and the reflectance, at normal incidence, hold well below the gap and above the vibrations, and the polarisability is by Clausius and Mossotti's relation. A single permittivity is a mean over directions, and the single index and the reflectance follow from the mean electronic permittivity. The principal indices are listed lowest first, and the birefringence is their spread.", "Tensors have x along a and y in the plane of a and b, and a Born tensor is that of the atom at its site's listed position, with a row for each direction of the field. An element's sites are numbered in the structure's order.", "The listed frequencies are harmonic, at Γ and transverse, with each degenerate set given once. Stability away from Γ wasn't calculated.", "The static permittivity is for a cell that keeps its shape, so it leaves out any part from a piezoelectric strain.", "The values leave out spin–orbit coupling.", "The remaining notes are on the crystal's structure and ground state.", "r²SCAN+rVV10 puts Cu's and Ag's filled d levels too high, so such a compound's gap is typically 0.6 to 1.1 eV too narrow, and can close."], "caution": "Some of these results are doubtful; see the notes after them.", "values": {"static_permittivity": 14.8, "electronic_permittivity": 9.76, "ionic_permittivity": 5.03, "refractive_index": 3.12, "principal_refractive_indices": [2.985, 3.191, 3.193], "birefringence": 0.208, "reflectance_below_the_gap": 0.265, "electronic_polarisability_Å3_per_formula_unit": 25.1, "static_permittivity_tensor": [[15.6, 0, -0.5], [0, 16.3, 0], [-0.5, 0, 12.5]], "electronic_permittivity_tensor": [[10.2, 0, 0.08], [0, 10.2, 0], [0.08, 0, 8.91]], "born_charges_e": [{"site": "Ag1", "mean": 1.19, "tensor": [[1.33, -0.13, 0.2], [-0.03, 1.24, -0.2], [0.08, -0.12, 0.99]]}, {"site": "Ag2", "mean": 1.17, "tensor": [[1.29, 0, -0.12], [0.13, 1.25, -0.03], [0.07, -0.17, 0.97]]}, {"site": "Te", "mean": 3.19, "tensor": [[3.41, -0.23, -0.08], [0.02, 3.83, 0.49], [-0.35, 0.3, 2.32]]}, {"site": "Se", "mean": -1.6, "tensor": [[-2.11, -0.17, 0.48], [-0.08, -1.34, 0.36], [0.24, 0.2, -1.35]]}, {"site": "S1", "mean": -1.82, "tensor": [[-1.89, 1.06, -0.5], [0.9, -2.56, 0.8], [-0.12, 0.31, -0.99]]}, {"site": "S2", "mean": -2.12, "tensor": [[-2.02, 0.46, 0.01], [0.39, -2.41, 0.93], [0.08, 0.43, -1.94]]}], "infrared_active_frequencies_cm-1": [33, 35, 37, 39, 47, 48, 54, 54, 63, 72, 77, 85, 91, 105, 112, 125, 126, 154, 155, 167, 171, 172, 190, 192, 207, 207, 223, 234, 241, 302, 311, 334, 349], "permittivity_that_each_adds": [0.02, 0.44, 0.01, 0.02, 0.02, 0.04, 0.24, 0.05, 0.4, 0.18, 0.34, 0.12, 0.03, 0.01, 0.04, 0.07, 0.01, 0.62, 0.31, 0.38, 0.18, 0.03, 0.17, 0.05, 0.2, 0.03, 0.08, 0.09, 0.01, 0.53, 0.1, 0.17, 0.04], "other_optical_frequencies_cm-1": [], "highest_polar_longitudinal_frequency_cm-1": 353}, "structure": {"cell": {"a": 6.914, "b": 11.698, "c": 7.615, "beta": 113.77}, "sites": [["Ag", "4a", 0, 0.0663, 0], ["Ag", "4a", 0.0066, 0.2803, 0.4953], ["Te", "4a", 0.0223, 0.4003, 0.9991], ["Se", "4a", 0.2694, 0.116, 0.6681], ["S", "4a", 0.2272, 0.2358, 0.1386], ["S", "4a", 0.2601, 0.4576, 0.698]], "relaxed_in": "r²SCAN+rVV10", "starting_structure": "a calculated one from the Open Quantum Materials Database"}, "ground_state": {"method": "r²SCAN+rVV10", "program": "dft", "energy_above_hull_meV_per_atom": 4, "magnetic_order": "none"}, "notes_on_the_results": {"notes": ["The least direct gap is only 1.25 eV in r²SCAN+rVV10, whose gaps are usually too narrow, so the electronic permittivity and the figures that grow with it may be too large. In our tests r²SCAN's ε∞ was 7% above measurement in GaAs, but 29% in Cu₂O, whose band edge has d states.", "Of the 5.03 that the ions add to the mean permittivity, 0.62 comes from the vibration at 154 cm⁻¹ (kinetic energy 73% S, 11% Ag and 11% Se), 0.53 from that at 302 cm⁻¹ (82% S and 17% Te) and 0.44 from that at 35 cm⁻¹ (80% Ag). The polar vibrations' mean frequency, weighted by what each adds and taken over inverse squares, is 78 cm⁻¹.", "The lowest optical vibration's kinetic energy is 82% Ag, and the highest one's 85% S and 14% Te."]}, "run_times": {"this_property": ["r²SCAN+rVV10 finite-difference Γ-point phonons with their ground state (12 atoms, 100 k-points): 6.9 min on 16 vCPUs (Intel Xeon).", "r²SCAN DFPT permittivity and Born charges with their ground state (12 atoms, 100 k-points, further k-points of its own for the field's response): 94 s on 16 vCPUs (AMD EPYC).", "Together these used 2.3 vCPU-hours."]}}